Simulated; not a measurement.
{"material": "amorphous Ge₂₃Ag₇Te₇₀", "family": "selector and phase-change alloys", "design": {"base": "Te", "second": "Ag", "second_percent": 7, "third": "Ge", "third_percent": 23, "fourth": null, "fourth_percent": 0}, "nominal_atomic_percent": {"Ag": 7.0, "Ge": 23.0, "Te": 70.0}, "method": "The learned potential PET-MAD-S 1.6 cooled 6 melts of about 100 atoms (starting temperature 900 to 1000 K) at 7.1 to 8 K/ps, under 1 GPa and with its pressure corrected to DFT's, to 45% of their starting temperature, and then to 300 K in a few ps. r²SCAN+rVV10 then relaxed each glass's atoms and volume at 0 K. The melts were cooled under a load, which was chosen to bring six trial glasses near their measured densities. So fast a quench leaves more disorder than a real glass has, and the composition may really crystallise or unmix. VASP then calculated the cells in r²SCAN+rVV10 at one k-point, without spin. A cell counts as relaxed if no force is over 0.15 eV/Å. A learned potential proposes how the ions follow a strain or a field, and directions in which it slides are pinned. That can leave one cell's modulus a fifth too high. The moduli are Voigt's averages, an upper bound. Neighbours are counted within 0.4 Å of the sum of their covalent radii but not across four-membered rings, and their means are over the atoms. The mean bond length averages each kind of bond's median. The formation energy is from the elements' crystals and molecules, whose runs had their own cutoff and k-meshes, with no correction. The electrons' responses are plain r²SCAN's. The spectrum is of independent electrons on a finer mesh, with the empty bands raised by HSE06's shift. Tauc's line is fitted where α is 100,000 to 400,000 per cm. The index is at 1550 nm, from that spectrum alone. The index leaves out the defects' absorption, below the Tauc gap or under 0.25 eV in r²SCAN. A nearly gapless cell's index can be a fifth from the others'.", "check_against_measurements": {"summary": "Against measurements on chalcogenide films and glasses, this method's mean error, and its root-mean-square error in a change, were: density 3% low and 4% (32 cases, and 1 with no value); Young's modulus 14% low and 20% (32 cases); index 7% high and 11% (18 cases); dielectric constant κ 4% high and 24% (8 cases, and 2 with no value); Tauc gap 22% low and 29% (27 cases). Over amorphous materials of all sorts, they were 1% high and 2% for 50 bond lengths, and 1% high and 13% for 53 coordination numbers. Between like materials the Tauc gap did no better than predicting no change. There were too few cases to judge dielectric constant κ. No formation energy or thermal conductivity was compared.", "properties": {"density": {"bar": "met", "least_change_taken_as_resolved": "10%"}, "Young's modulus": {"bar": "missed, with an error in a change of 20%, against a bar of 13% and 44% for predicting no change", "least_change_taken_as_resolved": "22%"}, "refractive index": {"bar": "missed, with an error in a change of 11%, against a bar of 3.5% and 22% for predicting no change", "least_change_taken_as_resolved": "13%"}, "mean bond length": {"bar": "missed, with an error in a change of 2.7% among films, against a bar of 2% and 22% for predicting no change", "least_change_taken_as_resolved": "4%"}, "mean coordination number": {"bar": "missed, with an error in a change of 13% (15% among films), against a bar of 10% and 69% for predicting no change", "least_change_taken_as_resolved": "17%"}}, "failed": {"Tauc gap, between like materials": "an error in a change of 29%, against a bar of 9% and 24% for predicting no change"}}, "remarks": ["Tauc's line is fitted to the cells' mean r²SCAN spectrum of independent electrons, raised by that much, where α is 100,000 to 400,000 cm⁻¹."], "caution": "Some of these results are doubtful; see the notes after them.", "density_g_per_cm3": {"mean": 5.827, "standard_error": 0.017, "cells": 5}, "youngs_modulus_gpa": {"mean": 25.541, "standard_error": 0.489, "cells": 5}, "refractive_index": {"mean": 4.924, "standard_error": 0.142, "cells": 4}, "tauc_gap_ev": {"mean": 0.437, "standard_error": 0.015, "cells": 4}, "mean_coordination": {"mean": 2.936, "standard_error": 0.051, "cells": 5}, "mean_bond_length_angstrom": {"mean": 2.759, "standard_error": 0.005, "cells": 5}, "formation_energy_ev_per_atom": {"mean": 0.066, "standard_error": 0.002, "cells": 5}, "reuss_lower_bound_on_youngs_modulus_gpa": 23.65, "neighbours": {"Ag": {"Ag": {"number": 0.278, "median_distance_angstrom": 3.035}, "Ge": {"number": 0.222, "median_distance_angstrom": 2.602}, "Te": {"number": 3.861, "median_distance_angstrom": 2.831}}, "Ge": {"Ag": {"number": 0.07, "median_distance_angstrom": 2.602}, "Ge": {"number": 0.174, "median_distance_angstrom": 2.534}, "Te": {"number": 3.33, "median_distance_angstrom": 2.686}}, "Te": {"Ag": {"number": 0.396, "median_distance_angstrom": 2.831}, "Ge": {"number": 1.091, "median_distance_angstrom": 2.686}, "Te": {"number": 1.094, "median_distance_angstrom": 2.866}}}, "spectrum": {"note": "Near and below the gap it includes the defect states that so fast a quench leaves.", "photon_energy_ev": [0.4, 0.9, 1.4, 1.9, 2.4, 2.9, 3.4], "epsilon_2": [14.483, 10.036, 16.44, 18.937, 18.291, 16.069, 13.42]}, "notes_on_the_results": {"remarks": ["Cell 1 gave no response to a field. Its gap in r²SCAN is under 0.25 eV, which is too narrow for a finite field.", "Cell 2 gave no response to a field. Its gap in r²SCAN is under 0.25 eV, which is too narrow for a finite field.", "Cell 3 gave no response to a field. Its gap in r²SCAN is under 0.25 eV, which is too narrow for a finite field.", "Cell 5 gave no relaxation. The relaxation stalled.", "Cell 4's response to a field is kept, but is doubtful. Its gap in r²SCAN is under 0.25 eV on the spectrum's finer mesh, and defect levels often inflate such a cell's ε∞, which here is 23.2.", "HSE06's highest filled and lowest empty levels at Γ, which may be a defect's, lie 0.53, 0.42, 0.37, 0.66 eV apart in the cells. It puts the six levels on each side of the gap 0.28 eV further apart, on average, than r²SCAN does.", "The cells' own indices are 5.218, 4.692, 4.664, 5.112, and those cells' mean density is 5.827 g/cm³.", "These cells' mean spectrum absorbs at the index's wavelength (α is about 70,000 cm⁻¹), so that figure is the real part."]}, "run_times": ["melt and quench on the learned potential PET-MAD-S 1.6 (with VASP's single points, to correct its pressure), 6 runs (98 to 102 atoms): 3,540 to 3,826 s each on 4 vCPUs (Intel Xeon).", "r²SCAN+rVV10 relaxation in VASP, 6 runs (98 to 102 atoms): 677 to 3,573 s each on 16 vCPUs (AMD EPYC, Intel Xeon).", "r²SCAN response to a field in VASP, with no result, 3 runs: 66 to 141 s each on 16 vCPUs (AMD EPYC, Intel Xeon).", "r²SCAN+rVV10 elastic constants in VASP, 5 runs (98 to 102 atoms): 1,028 to 1,611 s each on 16 vCPUs (AMD EPYC, Intel Xeon).", "HSE06 levels in VASP, 4 runs (98 to 102 atoms): 235 to 371 s each on 16 vCPUs (AMD EPYC).", "r²SCAN optical spectrum in VASP, 4 runs (98 to 102 atoms): 463 to 945 s each on 16 vCPUs (AMD EPYC).", "r²SCAN response to a field in VASP (102 atoms): 4,227 s on 16 vCPUs (Intel Xeon).", "r²SCAN+rVV10 force constants in VASP (102 atoms): 825 s on 16 vCPUs (Intel Xeon)."]}